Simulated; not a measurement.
{"material": "amorphous Al₀.₆Sr₀.₄O₁.₃ on InAs", "family": "amorphous insulators on silicon, germanium and other cubic channels", "design": {"channel": "InAs", "host": "Al", "guest": "Sr", "share": 0.4, "nitrogen": 0}, "what": "one cell of amorphous Al₀.₆Sr₀.₄O₁.₃", "formula": "Al30Sr20O65", "method": "Quenched from the melt with the learned potential PET-MAD, which also gave the vibrations, and relaxed with its cell in r²SCAN (our DFT code). The gap with vibrations is from one snapshot, so its difference from the gap at rest is noisy. A gap is at Γ. It passes over one filled level for every 20 anions, and up to as many empty ones that are spread over fewer than ten atoms. Our DFT code is version 0.2.0, and VASP is version 6.6.1, in our patched build r10. PET-MAD gives forces in two ways, as the gradient of its energy and by a quicker direct prediction, which needn't agree with it. This cell was quenched with the gradient, and the glasses in the method's own check against measurements with the direct forces. The optical permittivity is from r²SCAN in VASP.", "check_against_measurements": {"summary": "This method failed its check, against internal photoemission from one group on 12 channels and photoemission from seven groups on silicon. Between channels, a change in the insulator's conduction edge over the channel's valence edge was 0.68 eV off (root mean square), where 0.5 was allowed and predicting no change gives 0.70. A change of insulator was 0.69 eV off for electrons, against 0.64, and 0.87 for holes, against 0.92. Without silica, both were about twice as far off as predicting no change. Against internal photoemission, the conduction edges of insulators other than silica lay 0.5 eV too low on silicon, on average, and 0.5 eV too high on germanium. Barriers for holes were 0.7 eV too high on average, and Al₂O₃'s and HfO₂'s on silicon 0.9 to 2.3 eV too high. Nine of the alloy channels weren't compared, SiGe among them. The channel's gap, which the barrier for electrons subtracts, is unchecked, as are the density, the permittivity and the bonds.", "properties": {}}, "caveats": ["By our own rule, a cell is partly crystallised if its cations' strongest Bragg peak is over half a perfect crystal's. Glassy ones have 0.15 to 0.4 of it, and some lie between.", "The hybrid's gaps of these glasses can miss those of real films by about 2 eV either way. Silica's is 9.9 eV against a measured 8.9 (Afanas'ev and Stesmans, 2000)."], "quench_ps": 13.8, "partly_crystallised": false, "density_g_cm3": 3.438, "optical_permittivity_zz": 2.729, "gap_ev": {"r2scan": 3.911, "hse06": 4.932, "dielectric_dependent_pbe0": 6.762, "dielectric_dependent_pbe0_with_vibrations": 6.619}, "cations": {"Al": {"anions_around": 4.033, "median_bond_angstrom": 1.764}, "Sr": {"anions_around": 6.3, "median_bond_angstrom": 2.582}}, "largest_force_left_ev_angstrom": 0.05, "structure_from_learned_potential": {"lattice_angstrom": [[12.025, 0.0, 0.0], [0.0, 12.025, 0.0], [0.0, 0.0, 12.025]], "sites_fractional": [["O", 0.8027, 0.3557, 0.7429], ["Sr", 0.2146, 0.7547, 0.0103], ["Sr", 0.7848, 0.9751, 0.7908], ["O", 0.2986, 0.9407, 0.3987], ["Sr", 0.439, 0.514, 0.593], ["O", 0.0297, 0.7085, 0.9412], ["Sr", 0.4627, 0.0714, 0.5965], ["Al", 0.158, 0.4079, 0.0877], ["O", 0.323, 0.2432, 0.3893], ["O", 0.2642, 0.1684, 0.92], ["O", 0.5905, 0.2529, 0.6246], ["O", 0.5553, 0.1027, 0.3805], ["O", 0.5167, 0.511, 0.2059], ["O", 0.4055, 0.399, 0.7991], ["O", 0.4769, 0.1057, 0.9874], ["Sr", 0.0556, 0.2264, 0.2714], ["Sr", 0.5352, 0.815, 0.8659], ["O", 0.2925, 0.3365, 0.0825], ["O", 0.561, 0.5624, 0.7646], ["Sr", 0.3813, 0.0633, 0.2704], ["Al", 0.0509, 0.0028, 0.878], ["Al", 0.2303, 0.6026, 0.481], ["Al", 0.2241, 0.2085, 0.0485], ["Sr", 0.3366, 0.4066, 0.276], ["Al", 0.8542, 0.4096, 0.1125], ["O", 0.9517, 0.477, 0.6388], ["Al", 0.4958, 0.5963, 0.0921], ["Al", 0.2708, 0.3128, 0.5082], ["Al", 0.2058, 0.8475, 0.337], ["Sr", 0.9575, 0.2338, 0.6086], ["O", 0.3805, 0.6772, 0.1555], ["O", 0.1409, 0.0223, 0.7626], ["O", 0.1825, 0.7867, 0.7854], ["O", 0.7786, 0.8853, 0.5756], ["O", 0.3567, 0.6446, 0.8359], ["Al", 0.9796, 0.2488, 0.9411], ["O", 0.6642, 0.9473, 0.9585], ["O", 0.5461, 0.2773, 0.2193], ["O", 0.9617, 0.8981, 0.8264], ["Sr", 0.7634, 0.0517, 0.4705], ["O", 0.5902, 0.7086, 0.5651], ["Al", 0.2492, 0.6597, 0.7385], ["O", 0.4756, 0.9302, 0.1262], ["O", 0.3089, 0.9382, 0.6321], ["Al", 0.6286, 0.1574, 0.2631], ["O", 0.784, 0.1371, 0.6746], ["O", 0.871, 0.3206, 0.0006], ["O", 0.1621, 0.2449, 0.5754], ["Sr", 0.5339, 0.2942, 0.4441], ["Al", 0.3958, 0.6656, 0.3063], ["Al", 0.3778, 0.0839, 0.8828], ["Al", 0.9789, 0.979, 0.3407], ["O", 0.1219, 0.9491, 0.9948], ["O", 0.0868, 0.6155, 0.4962], ["O", 0.4956, 0.5093, 0.9798], ["Al", 0.6166, 0.4074, 0.2135], ["O", 0.6982, 0.7466, 0.7472], ["Al", 0.1382, 0.9869, 0.1325], ["Al", 0.7044, 0.2515, 0.7197], ["O", 0.9855, 0.0941, 0.4342], ["O", 0.8581, 0.3544, 0.4799], ["Sr", 0.4847, 0.301, 0.0006], ["Sr", 0.9245, 0.7737, 0.5006], ["O", 0.2555, 0.4575, 0.4726], ["O", 0.2173, 0.1114, 0.155], ["Al", 0.2494, 0.9228, 0.7619], ["Al", 0.9972, 0.5722, 0.9795], ["O", 0.8466, 0.9253, 0.3245], ["O", 0.7075, 0.4238, 0.1048], ["O", 0.2012, 0.8687, 0.193], ["O", 0.6785, 0.4206, 0.3449], ["O", 0.8966, 0.3637, 0.2471], ["Sr", 0.7104, 0.4558, 0.9], ["O", 0.4145, 0.1615, 0.7634], ["Al", 0.0256, 0.7701, 0.8094], ["O", 0.6047, 0.289, 0.8286], ["Sr", 0.83, 0.9799, 0.1162], ["O", 0.091, 0.2774, 0.0415], ["O", 0.6559, 0.0747, 0.1501], ["Sr", 0.6509, 0.622, 0.3896], ["O", 0.9254, 0.5383, 0.1051], ["O", 0.9096, 0.5217, 0.8737], ["O", 0.5017, 0.7682, 0.309], ["Sr", 0.2212, 0.3054, 0.7683], ["O", 0.0162, 0.027, 0.2054], ["Al", 0.9276, 0.4203, 0.7758], ["O", 0.4362, 0.5673, 0.4033], ["O", 0.5705, 0.7185, 0.0683], ["Al", 0.8377, 0.4875, 0.5389], ["O", 0.1411, 0.416, 0.2316], ["Al", 0.4835, 0.2871, 0.7296], ["O", 0.1342, 0.5216, 0.0063], ["O", 0.3896, 0.3174, 0.5982], ["O", 0.262, 0.7048, 0.3668], ["O", 0.3025, 0.6635, 0.598], ["O", 0.5578, 0.9181, 0.6642], ["Al", 0.6542, 0.6262, 0.6758], ["Al", 0.4456, 0.53, 0.8473], ["Al", 0.6606, 0.8265, 0.627], ["Al", 0.4941, 0.7966, 0.1651], ["O", 0.7072, 0.5217, 0.5925], ["Al", 0.5707, 0.0137, 0.0481], ["O", 0.16, 0.5462, 0.7236], ["O", 0.8538, 0.5928, 0.4367], ["Sr", 0.4136, 0.8161, 0.5195], ["O", 0.7503, 0.2016, 0.3279], ["O", 0.3543, 0.9401, 0.8634], ["Sr", 0.1635, 0.037, 0.5383], ["Sr", 0.9998, 0.5402, 0.3021], ["Al", 0.0506, 0.5849, 0.6366], ["O", 0.0192, 0.3104, 0.8103], ["O", 0.0743, 0.8778, 0.3962], ["Al", 0.7987, 0.3345, 0.3508], ["O", 0.9585, 0.1063, 0.9246], ["O", 0.9887, 0.7071, 0.6842]]}, "structure_after_r2scan": {"lattice_angstrom": [[12.173, 0.193, -0.019], [0.193, 12.003, 0.017], [-0.019, 0.017, 11.908]], "sites_fractional": [["O", 0.8059, 0.355, 0.7434], ["Sr", 0.21, 0.7468, 0.0115], ["Sr", 0.7775, 0.9697, 0.7855], ["O", 0.2989, 0.9407, 0.397], ["Sr", 0.4373, 0.5077, 0.5937], ["O", 0.0249, 0.7105, 0.9402], ["Sr", 0.4516, 0.0733, 0.5928], ["Al", 0.1566, 0.4081, 0.0886], ["O", 0.3291, 0.2429, 0.3866], ["O", 0.2641, 0.1706, 0.9151], ["O", 0.594, 0.2567, 0.6231], ["O", 0.5609, 0.103, 0.376], ["O", 0.5131, 0.5082, 0.206], ["O", 0.4079, 0.3992, 0.7971], ["O", 0.4716, 0.1045, 0.9961], ["Sr", 0.0588, 0.2275, 0.2736], ["Sr", 0.5333, 0.8147, 0.8657], ["O", 0.2907, 0.3345, 0.0816], ["O", 0.5556, 0.5653, 0.7622], ["Sr", 0.3847, 0.064, 0.2699], ["Al", 0.0468, 0.0048, 0.8784], ["Al", 0.2292, 0.602, 0.4817], ["Al", 0.2247, 0.2078, 0.0464], ["Sr", 0.3356, 0.4079, 0.2741], ["Al", 0.8554, 0.4148, 0.115], ["O", 0.9518, 0.48, 0.6389], ["Al", 0.4951, 0.5949, 0.0913], ["Al", 0.2736, 0.3098, 0.5071], ["Al", 0.2076, 0.8475, 0.3375], ["Sr", 0.9597, 0.2289, 0.6115], ["O", 0.3808, 0.6782, 0.1554], ["O", 0.1352, 0.0227, 0.7619], ["O", 0.1794, 0.7883, 0.7873], ["O", 0.7739, 0.8832, 0.5743], ["O", 0.3504, 0.6421, 0.8404], ["Al", 0.9809, 0.2524, 0.9431], ["O", 0.6572, 0.9446, 0.9515], ["O", 0.5518, 0.2778, 0.2127], ["O", 0.9582, 0.9034, 0.8266], ["Sr", 0.761, 0.0531, 0.4719], ["O", 0.5891, 0.7096, 0.5617], ["Al", 0.2456, 0.6593, 0.7398], ["O", 0.4842, 0.9312, 0.1339], ["O", 0.3075, 0.9369, 0.6364], ["Al", 0.6333, 0.1567, 0.2587], ["O", 0.7867, 0.1368, 0.6734], ["O", 0.8723, 0.3266, 0.0014], ["O", 0.1664, 0.2425, 0.5729], ["Sr", 0.5347, 0.2934, 0.4406], ["Al", 0.3968, 0.663, 0.3076], ["Al", 0.3791, 0.0834, 0.8854], ["Al", 0.9825, 0.9822, 0.3421], ["O", 0.1208, 0.9463, 0.993], ["O", 0.0868, 0.6148, 0.4946], ["O", 0.4988, 0.5065, 0.9789], ["Al", 0.6178, 0.4076, 0.2123], ["O", 0.6933, 0.7454, 0.7459], ["Al", 0.1397, 0.9864, 0.1309], ["Al", 0.7078, 0.254, 0.7184], ["O", 0.987, 0.097, 0.4357], ["O", 0.8586, 0.3525, 0.4822], ["Sr", 0.4836, 0.2995, 0.9992], ["Sr", 0.9218, 0.7761, 0.4936], ["O", 0.2579, 0.456, 0.474], ["O", 0.2182, 0.1083, 0.1524], ["Al", 0.2461, 0.9239, 0.7664], ["Al", 0.9938, 0.5749, 0.9791], ["O", 0.8544, 0.9267, 0.3258], ["O", 0.7109, 0.4332, 0.1084], ["O", 0.1995, 0.8648, 0.1922], ["O", 0.6778, 0.4174, 0.346], ["O", 0.8979, 0.3646, 0.2497], ["Sr", 0.7103, 0.4558, 0.9017], ["O", 0.4258, 0.1584, 0.7684], ["Al", 0.0238, 0.7743, 0.8084], ["O", 0.6088, 0.2893, 0.8293], ["Sr", 0.8391, 0.9848, 0.1155], ["O", 0.092, 0.2795, 0.0426], ["O", 0.6627, 0.0735, 0.1449], ["Sr", 0.6495, 0.6181, 0.3897], ["O", 0.9251, 0.5415, 0.1066], ["O", 0.9073, 0.5246, 0.8735], ["O", 0.5002, 0.7633, 0.3114], ["Sr", 0.2209, 0.3138, 0.7661], ["O", 0.0197, 0.0298, 0.2059], ["Al", 0.9266, 0.4221, 0.7757], ["O", 0.4367, 0.5622, 0.4045], ["O", 0.5677, 0.7155, 0.0674], ["Al", 0.8377, 0.4873, 0.5397], ["O", 0.1406, 0.4155, 0.2338], ["Al", 0.4878, 0.2842, 0.73], ["O", 0.1312, 0.5244, 0.0087], ["O", 0.3902, 0.3094, 0.5992], ["O", 0.2636, 0.7038, 0.3683], ["O", 0.3002, 0.6612, 0.5997], ["O", 0.5538, 0.9202, 0.6582], ["Al", 0.6499, 0.6262, 0.6747], ["Al", 0.4448, 0.5298, 0.8472], ["Al", 0.6569, 0.8262, 0.6234], ["Al", 0.4939, 0.7947, 0.1668], ["O", 0.7083, 0.5213, 0.5942], ["Al", 0.5727, 0.0119, 0.0493], ["O", 0.1583, 0.5473, 0.7245], ["O", 0.8519, 0.5923, 0.4364], ["Sr", 0.4109, 0.8131, 0.5224], ["O", 0.7531, 0.2005, 0.324], ["O", 0.3525, 0.941, 0.8661], ["Sr", 0.162, 0.0329, 0.5388], ["Sr", 0.9986, 0.5406, 0.3036], ["Al", 0.0486, 0.5864, 0.6361], ["O", 0.0208, 0.3124, 0.8111], ["O", 0.0785, 0.8804, 0.3991], ["Al", 0.8001, 0.3321, 0.3518], ["O", 0.9599, 0.1106, 0.9316], ["O", 0.9889, 0.712, 0.6819]]}, "run_times": ["r²SCAN and HSE06 on the channel's crystal in our DFT code (8 atoms): 52 s on 16 vCPUs (AMD EPYC).", "melt and quench of the insulator on the channel with PET-MAD, 10 runs (268 atoms): 600 to 1,744 s each on 16 vCPUs (AMD EPYC, Intel Xeon).", "r²SCAN relaxation of the stack in our DFT code, 10 runs (268 atoms): 335 to 1,149 s each on 16 vCPUs (AMD EPYC, Intel Xeon).", "melt, quench and vibrations of the glass with PET-MAD, on its energy's gradient, 6 runs (115 atoms): 4,241 to 4,320 s each on 4 vCPUs (AMD EPYC).", "r²SCAN relaxation of the glass in our DFT code, 6 runs (115 atoms): 135 to 462 s each on 16 vCPUs (AMD EPYC, Intel Xeon).", "levels of the glass in our DFT code, once with HSE06 and twice with dielectric-dependent PBE0, 6 runs (115 atoms): 207 to 743 s each on 16 vCPUs (AMD EPYC, Intel Xeon)."]}